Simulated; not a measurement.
{"formula": "Li2MgFeF6", "space_group": "P1", "property": "magnetic ground state among collinear orders", "method": {"name": "r²SCAN+U (U = 2.5 eV on Fe)", "program": "dft", "known_error": "On oxides and halides with a U in our tests, it told rightly whether a magnet has a net moment or is an antiferromagnet in 158 of 184, missed measured ordered moments by 0.3 μB on average, and gave an order to 10 of 11 that really have none. Its competing phases and elements may have used any of our builds. Put on one zero, their energies agreed within 0.13 meV per atom in nine of ten, but about one magnetic run in fifty ended in another state."}, "notes": ["The moments are spins alone, and a site's is that within a sphere whose radius is about 0.4 of its atom's shortest bond.", "A label such as F4 counts that element's sites, in the structure's order.", "In our tests on five chlorides and bromides, the gap in r²SCAN with a U was up to 1.5 eV too narrow. We have tested no fluoride, whose gap may be several eV too narrow."], "caution": "Some of these results are doubtful; see the notes after them.", "structure": {"cell": {"a": 5.064, "b": 5.07, "c": 5.441, "alpha": 116.76, "beta": 91.18, "gamma": 119.66}, "sites": [["Li", "1a", 0, 0, 0], ["Li", "1a", 0.4879, 0.9814, 0.4921], ["Mg", "1a", 0.6979, 0.4067, 0.1135], ["Fe", "1a", 0.2011, 0.4109, 0.62], ["F", "1a", 0.0927, 0.8898, 0.3214], ["F", "1a", 0.299, 0.9243, 0.8346], ["F", "1a", 0.4192, 0.5225, 0.3176], ["F", "1a", 0.607, 0.5329, 0.8336], ["F", "1a", 0.7939, 0.225, 0.332], ["F", "1a", 0.8956, 0.2116, 0.8323]], "relaxed_in": "r²SCAN+U (U = 2.5 eV on Fe)", "starting_structure": "a calculated one from the Alexandria database"}, "values": {"magnetic_order": "ferromagnetic", "kind_of_order_is_decided_in_this_method": false, "net_moment_μB_per_formula_unit": 4.0, "magnetisation_T": 0.45, "site_moments_μB": {"Fe": 3.44, "F4": 0.04, "F5": 0.03}, "list_of_orders": [{"order": "parallel spins", "energy_meV_per_magnetic_atom": 0}, {"order": "spins opposed in none of the Fe–Fe pairs at 5.07 Å, all at 5.44 Å and all at 5.52 Å", "energy_meV_per_magnetic_atom": 0.0}, {"order": "spins opposed in half of the Fe–Fe pairs at 5.07 Å, half at 5.44 Å and none at 5.52 Å", "energy_meV_per_magnetic_atom": 0.1}, {"order": "spins opposed in all of the Fe–Fe pairs at 5.07 Å, none at 5.44 Å and all at 5.52 Å", "energy_meV_per_magnetic_atom": 0.1}]}, "ground_state": {"method": "r²SCAN+U", "program": "dft", "energy_above_hull_meV_per_atom": 24}, "notes_on_the_results": {"notes": ["By their coarse meshes of k-points, the list's energies can be several meV off.", "The lowest orders that were compared lie within 1 meV per magnetic atom of each other, so in this method the crystal would order only below about 10 K, if at all, unless other pairs of spins couple more strongly.", "The magnetic order is undecided, since the lowest states are too close to rank with confidence. One of them has opposed spins and no net moment, and the values are for another.", "This is the lowest state found from nine collinear starts. The list's distances and energies, per Fe, are from rougher runs with fewer k-points, on the structure relaxed from parallel spins. With the full k-points, and relaxed only where that promised a gain, the best other state lies within 0.1 meV per Fe of it. The list leaves out further states, from +0.1 up.", "The electrons with a U may settle in several states, and this is the lowest that a search found in this cell."]}}